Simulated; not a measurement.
{"material": "amorphous Ge₃₂Sb₁₁Te₅₇", "family": "selector and phase-change alloys", "design": {"base": "Te", "second": "Sb", "second_percent": 11, "third": "Ge", "third_percent": 32, "fourth": null, "fourth_percent": 0}, "nominal_atomic_percent": {"Ge": 32.0, "Sb": 11.0, "Te": 57.0}, "method": "A learned potential (a NEP) cooled 6 melts of about 100 atoms (starting temperature 1200 K) at 0.7 to 6.3 K/ps, under 0.3 GPa, and another, PET-MAD, annealed them. r²SCAN+rVV10 then relaxed each glass's atoms and volume at 0 K. The melts were cooled under a load, which was chosen to bring six trial glasses near their measured densities. So fast a quench leaves more disorder than a real glass has, and the composition may really crystallise or unmix. The cells were relaxed in r²SCAN+rVV10 at one k-point, without spin, first by VASP and then more tightly by our DFT code, which moved a cell's atoms by up to 0.57 Å. The density, the neighbours, the spectrum and HSE06's levels are our DFT code's, of the cells as it left them. The moduli, the formation energy and any dielectric constant are VASP's, of the cells as VASP had left them. A cell counts as relaxed if no force is over 0.15 eV/Å. A learned potential proposes how the ions follow a strain or a field, and directions in which it slides are pinned. That can leave one cell's modulus a fifth too high. The moduli are Voigt's averages, an upper bound. Neighbours are counted within 0.4 Å of the sum of their covalent radii but not across four-membered rings, and their means are over the atoms. The mean bond length averages each kind of bond's median. The formation energy is from the elements' crystals and molecules, whose runs had their own cutoff and k-meshes, with no correction. The electrons' responses are plain r²SCAN's. The spectrum is our DFT code's, of independent electrons on a 2×2×2 mesh, with the empty bands raised by HSE06's shift. Tauc's line is fitted where α is 100,000 to 400,000 per cm. The index is at 1550 nm, from that spectrum alone. The index leaves out the defects' absorption, below the Tauc gap or under 0.25 eV in r²SCAN. A nearly gapless cell's index can be a fifth from the others'. In plain r²SCAN the mean gap of the cells is 0.36 eV at Γ, but 0.19 eV on the spectrum's mesh, so a gap at Γ can overstate a cell's band gap.", "check_against_measurements": {"summary": "Against measurements on chalcogenide films and glasses, this method's mean error, and its root-mean-square error in a change, were: density 3% low and 4% (32 cases, and 1 with no value); Young's modulus 14% low and 20% (32 cases); index 7% high and 11% (18 cases); dielectric constant κ 4% high and 24% (8 cases, and 2 with no value); Tauc gap 22% low and 29% (27 cases). Over amorphous materials of all sorts, they were 1% high and 2% for 50 bond lengths, and 1% high and 13% for 53 coordination numbers. Between like materials the Tauc gap did no better than predicting no change. There were too few cases to judge dielectric constant κ. No formation energy or thermal conductivity was compared. The check didn't have our DFT code's relaxation, spectra and levels, so the errors with those are untested.", "properties": {"density": {"bar": "met", "least_change_taken_as_resolved": "10%"}, "Young's modulus": {"bar": "missed, with an error in a change of 20%, against a bar of 13% and 44% for predicting no change", "least_change_taken_as_resolved": "22%"}, "refractive index": {"bar": "missed, with an error in a change of 11%, against a bar of 3.5% and 22% for predicting no change", "least_change_taken_as_resolved": "13%"}, "mean bond length": {"bar": "missed, with an error in a change of 2.7% among films, against a bar of 2% and 22% for predicting no change", "least_change_taken_as_resolved": "4%"}, "mean coordination number": {"bar": "missed, with an error in a change of 13% (15% among films), against a bar of 10% and 69% for predicting no change", "least_change_taken_as_resolved": "17%"}}, "failed": {"Tauc gap, between like materials": "an error in a change of 29%, against a bar of 9% and 24% for predicting no change"}}, "density_g_per_cm3": {"mean": 5.642, "standard_error": 0.024, "cells": 6}, "youngs_modulus_gpa": null, "refractive_index": {"mean": 4.883, "standard_error": 0.073, "cells": 6}, "tauc_gap_ev": {"mean": 0.423, "standard_error": 0.047, "cells": 6}, "mean_coordination": {"mean": 2.851, "standard_error": 0.022, "cells": 6}, "mean_bond_length_angstrom": {"mean": 2.766, "standard_error": 0.014, "cells": 6}, "formation_energy_ev_per_atom": {"mean": 0.04, "standard_error": 0.003, "cells": 6}, "reuss_lower_bound_on_youngs_modulus_gpa": null, "neighbours": {"Ge": {"Ge": {"number": 0.293, "median_distance_angstrom": 2.56}, "Sb": {"number": 0.11, "median_distance_angstrom": 2.741}, "Te": {"number": 3.084, "median_distance_angstrom": 2.734}}, "Sb": {"Ge": {"number": 0.318, "median_distance_angstrom": 2.741}, "Sb": {"number": 0.121, "median_distance_angstrom": 2.881}, "Te": {"number": 2.833, "median_distance_angstrom": 2.888}}, "Te": {"Ge": {"number": 1.732, "median_distance_angstrom": 2.734}, "Sb": {"number": 0.55, "median_distance_angstrom": 2.888}, "Te": {"number": 0.129, "median_distance_angstrom": 2.853}}}, "spectrum": {"note": "Near and below the gap it includes the defect states that so fast a quench leaves. There one cell's transition can dominate, and so coarse a mesh can exaggerate it. Points that those lowest transitions dominate are left out.", "photon_energy_ev": [0.9, 1.4, 1.9, 2.4, 2.9, 3.4], "epsilon_2": [9.798, 14.171, 17.52, 18.652, 18.324, 16.631]}, "each_cells_hse06_gap_between_levels_at_gamma_ev": [0.741, 0.543, 0.426, 0.42, 0.418, 0.642], "hse06_shift_of_the_spectrum_ev": 0.249, "each_cells_refractive_index": [4.606, 5.117, 4.835, 4.909, 4.861, 4.986], "notes_on_the_results": {"why_null": "Values of youngs_modulus_gpa and reuss_lower_bound_on_youngs_modulus_gpa that aren't known to be sound are left out.", "remarks": ["5 of the 6 melts showed Bragg peaks at first, and ended amorphous only when cooled again, faster.", "Cell 2 gave no response to a field. The electrons didn't reach self-consistency.", "Cell 3 gave no response to a field. As VASP had left it, its gap in r²SCAN is under 0.25 eV, which is too narrow for a finite field.", "Cell 4 gave no response to a field. As VASP had left it, its gap in r²SCAN is under 0.25 eV, which is too narrow for a finite field.", "HSE06's highest filled and lowest empty levels at Γ may be a defect's.", "HSE06's shift is how much further apart it puts the six levels on each side of the gap, on average, than r²SCAN does.", "Tauc's line is fitted to the cells' mean r²SCAN spectrum of independent electrons, raised by HSE06's shift, where α is 100,000 to 400,000 cm⁻¹.", "The cells that have a spectrum have a mean density of 5.642 g/cm³.", "These cells' mean spectrum absorbs at the index's wavelength (α is about 70,000 cm⁻¹), so that figure is the real part."]}, "run_times": ["melt and quench on a learned NEP in LAMMPS, and an anneal on PET-MAD-S 1.6, 6 runs (96 to 104 atoms): 707 to 1,125 s each on 4 vCPUs (Intel Xeon).", "r²SCAN+rVV10 relaxation in our DFT code, 6 runs (96 to 104 atoms): 87 to 166 s each on 8 vCPUs (AMD EPYC).", "r²SCAN optical spectrum and HSE06 levels in our DFT code, 6 runs (96 to 104 atoms): 124 to 237 s each on 16 vCPUs (AMD EPYC, Intel Xeon)."]}